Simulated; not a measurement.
{"title": "Si(SiH₃)₄(g) → Si(SiH₃)₃* + SiH₃*, at an adatom and the nearest rest atom (bare Ge and bare Ge) on Ge(111)-2×2 with adatoms", "sort": "dissociative adsorption", "process": "epitaxy on Ge from the vapour, or its doping, pretreatment or contamination", "equation": "Si(SiH₃)₄(g) → Si(SiH₃)₃* + SiH₃*", "surface": "Ge(111)-2×2 with adatoms: one adatom over a second-layer atom (the T4 site) and one rest atom in each 2×2 unit, as a model of the clean face's larger reconstruction. It is clean. The site is an adatom and the nearest rest atom (Ge and Ge), which are bare. In the equation, * marks a group on the surface.", "molecules": ["neopentasilane"], "series": [{"series": "dissociative adsorption, as the reaction changes (crystal: Ge; face: (111)-2×2 with adatoms; cover of the other sites: none; at an adatom and the nearest rest atom (bare Ge and bare Ge))", "what_changes": "the reaction", "here": "Si(SiH₃)₄(g) → Si(SiH₃)₃* + SiH₃*"}, {"series": "dissociative adsorption, as the crystal changes (reaction: Si(SiH₃)₄(g) → Si(SiH₃)₃* + SiH₃*; face: (111)-2×2 with adatoms; cover of the other sites: none; site: an adatom and the nearest rest atom)", "what_changes": "the crystal", "here": "Ge, at an adatom and the nearest rest atom (bare Ge and bare Ge)"}], "method": {"slab": "The slab has 8 atomic layers, and was built at the bulk's r²SCAN+rVV10 lattice constants. Its lowest two layers are held, as is the underside's ending of H. The top's reconstruction and cover were chosen, and weren't tested against others. For this record DFT relaxed all but the 36 held atoms of the slab's 111 (Ge₉₉H₁₂), in a periodic cell of 13.86 by 13.86 Å at 60° (1.66 nm²) that is 32.5 Å high.", "dft": "Plane-wave PAW DFT in our DFT code, with a cutoff of 510 eV (around which the plane waves fade out), a 2×2 mesh of k-points shifted from Γ by 0.5 and 0.5 of a step, Gaussian smearing of 0.02 eV and a dipole correction. Each gas is one molecule in a box, at the same cutoff. Structures were converged on r²SCAN+rVV10's own forces, to 0.03 eV/Å unless a doubt says otherwise, by our optimiser, in which a learned potential only chooses the next point. Each energy is then a single point with a search for lower electronic states, magnetic ones included. The values in HSE06-D3(BJ), rev-vdW-DF2 and RPBE are such single points on r²SCAN+rVV10's structures, and not those methods' own minima or saddles. RPBE has no dispersion term, so can put a state that dispersion binds, as it does a large adsorbed molecule, far too high.", "search": "Paths were searched with the potential PET-MAD (PET-MAD-S 1.6, learned from r²SCAN without spin), with D3(BJ) added. From 4 choices of reacting atoms it relaxed 102 poses with the bonds half made, tried to climb from 16 of them to saddles, and drove the bonds from 10 other starts, and found 13 paths, repeats included. The choices were of these sorts: Si(SiH₃)₃ goes to the Ge adatom and SiH₃ to the Ge rest atom; Si(SiH₃)₃ goes to the Ge rest atom and SiH₃ to the Ge adatom. 4 of the lowest paths were then tried in DFT. The record gives one that runs downhill from the gas if there is one, and otherwise the lowest, preferring those without side reactions. Each saddle has a negative curvature in DFT, and was followed down on both sides. A lower path, or another reaction altogether, may exist. Any barrier between the gas and the path's start wasn't searched for in DFT.", "zero_point_terms": "They are harmonic, from the vibrations of 17 atoms at and around the reacting bonds, with all the others held. Each is for r²SCAN+rVV10's own states, and needn't suit a method whose value is between others. None is given for a value whose free molecule isn't wholly among those atoms.", "warnings": "The optimiser's points go through the program's interface for dynamics, which can warn of a trajectory's energy whenever the search jumps to an unrelated structure. A real change of electronic state at a given structure shows against its single point, and is then listed as a doubt."}, "known_errors": ["This sort of step missed our check against measurements. Against 3 measured activation energies of hydrides' and HCl's sticking on Si(001) and Ge(001), with zero-point terms added and the lowest of our mechanisms for each, r²SCAN+rVV10 was off by 0.33 eV on average (98% of their mean size), and too low in each. On the same structures the error was 0.26 eV (77%) in HSE06-D3(BJ), 0.21 eV (62%) in rev-vdW-DF2, 0.19 eV (57%) in RPBE. An apparent activation energy of sticking is only a rough measure of the saddle's energy from the gas.", "In 94 random steps of this kind, a second search with two to four times the tries found a path more than 0.1 eV lower, or one with no barrier, in 6, where barriers averaged 1.0 eV. Six slower ones hadn't ended, and neither search can find a mechanism that wasn't among its routes.", "On our structures, mostly of non-metals, VASP's single points repeated 133 of r²SCAN+rVV10's barriers to 0.008 eV on average (1% of their mean size), and 159 reaction energies to 0.012 eV (1%). A finer k-mesh moved such values by under 0.01 eV on average (under 1%), and by 0.17 eV at most.", "Energies are electronic ones, extrapolated to no smearing, with no zero-point, thermal or entropy terms and no spin–orbit coupling. They hold for this slab and coverage, and the slab's size wasn't varied for this case."], "reacting_bonds": {"site_and_mechanism": "Si(SiH₃)₃ goes to the Ge adatom and SiH₃ to the Ge rest atom", "bonds_to_form": ["Si112–Ge110", "Si113–Ge3"], "bonds_to_break": ["Si112–Si113"]}, "outcome": "One saddle was found on the path.", "values": [{"quantity": "barrier", "definition": "The energy of the saddle less that of the adsorbed complex. The path itself starts 0.14 eV above the latter, and no barrier between those two was calculated.", "eV": {"r²SCAN+rVV10": 0.51, "HSE06-D3(BJ)": 0.57, "rev-vdW-DF2": 0.64, "RPBE": 0.66}, "agreement": "The slab's 3 methods with dispersion span 0.13 eV, or 25% of r²SCAN+rVV10's value.", "zero_point_term_to_add_eV": {"r²SCAN+rVV10": -0.01}}, {"quantity": "saddle's energy from the gas", "definition": "The energy of the saddle less that of the reactants apart. It's negative where the saddle lies below the gas's level.", "eV": {"r²SCAN+rVV10": -0.06, "HSE06-D3(BJ)": -0.32, "rev-vdW-DF2": 0.08, "RPBE": 1.05}, "agreement": "The slab's 3 methods with dispersion disagree on the sign, and span 0.40 eV. RPBE, without dispersion, has the opposite sign to r²SCAN+rVV10."}, {"quantity": "reverse barrier", "definition": "The energy of the saddle less that of the path's end.", "eV": {"r²SCAN+rVV10": 1.54, "HSE06-D3(BJ)": 1.65, "rev-vdW-DF2": 1.36, "RPBE": 1.51}, "agreement": "The slab's 3 methods with dispersion span 0.29 eV, or 19% of r²SCAN+rVV10's value.", "zero_point_term_to_add_eV": {"r²SCAN+rVV10": -0.03}}, {"quantity": "largest rise", "definition": "Each method's own largest rise from one state to a later one, between the reactants and the products, among the states that it calculated. In r²SCAN+rVV10 it's from the adsorbed complex to the saddle.", "eV": {"r²SCAN+rVV10": 0.51, "HSE06-D3(BJ)": 0.57, "rev-vdW-DF2": 0.64, "RPBE": 1.05}, "agreement": "The slab's 3 methods with dispersion span 0.13 eV, or 25% of r²SCAN+rVV10's value.", "zero_point_term_to_add_eV": {"r²SCAN+rVV10": -0.01}}, {"quantity": "adsorption energy", "definition": "The energy of the adsorbed complex less that of the reactants apart. It's negative where the gas binds, before it reacts. Only places near the reacting sites were searched.", "eV": {"r²SCAN+rVV10": -0.57, "HSE06-D3(BJ)": -0.89, "rev-vdW-DF2": -0.56, "RPBE": 0.38}, "agreement": "The slab's 3 methods with dispersion agree on the sign, and span 0.33 eV, or 58% of r²SCAN+rVV10's value. RPBE, without dispersion, has the opposite sign to r²SCAN+rVV10."}, {"quantity": "reaction energy", "definition": "The energy of the path's end less that of the reactants apart. It's negative where the step releases energy. The product is the minimum in which this path ends, and may not be the lowest.", "eV": {"r²SCAN+rVV10": -1.6, "HSE06-D3(BJ)": -1.97, "rev-vdW-DF2": -1.28, "RPBE": -0.46}, "agreement": "The slab's 3 methods with dispersion agree on the sign, and span 0.69 eV, or 43% of r²SCAN+rVV10's value. RPBE, without dispersion, has the same sign as r²SCAN+rVV10."}, {"quantity": "reaction energy to the lowest product found", "definition": "The same equation's energy, to the lowest product of a separate search over sites and conformers, which a learned potential proposed and DFT relaxed. No path to that product was calculated. This case's series take this value. Its route or site, before it relaxed: Si(SiH₃)₃ goes to the Ge rest atom and SiH₃ to the Ge adatom. In it Ge3 is bonded to Si112, Ge15, Ge17 and Ge14; Ge110 is bonded to Si113, Ge2, Ge6, Ge4 and Ge16; Si112 is bonded to Si117, Si125, Si121 and Ge3; Si113 is bonded to H115, H116, H114 and Ge110. It's the lower of the two in r²SCAN+rVV10, but in RPBE the product of the plain reaction energy lies lower.", "eV": {"r²SCAN+rVV10": -1.66, "HSE06-D3(BJ)": -2.14, "rev-vdW-DF2": -1.34, "RPBE": -0.17}, "agreement": "The slab's 3 methods with dispersion agree on the sign, and span 0.80 eV, or 48% of r²SCAN+rVV10's value. RPBE, without dispersion, has the same sign as r²SCAN+rVV10."}], "rate_constants": {"about": "log₁₀ of rates in s⁻¹ over one saddle at one site, by harmonic transition-state theory. Each takes its method's energies, and r²SCAN+rVV10's quantum vibrations of the atoms that the zero-point terms cover, with those under 50 cm⁻¹ raised to that. The spread is that of the methods with dispersion. It isn't the whole error, since tunnelling, other paths, anharmonic motion and the other atoms' entropy are left out. None is given where a barrier is too low for the theory, or from a molecule that the method binds by under 3kT. They haven't been checked against measurements, and aren't rates of growth or etching.", "tables": [{"of": "From the adsorbed complex over the saddle. The molecule can desorb instead, so this doesn't rank gases by how readily they react.", "rates": [{"celsius": 300, "log10_per_second": {"r²SCAN+rVV10": 7.1, "HSE06-D3(BJ)": 6.6, "rev-vdW-DF2": 5.9, "RPBE": null}, "spread_in_decades": 1.2}, {"celsius": 400, "log10_per_second": {"r²SCAN+rVV10": 7.7, "HSE06-D3(BJ)": 7.3, "rev-vdW-DF2": 6.8, "RPBE": null}, "spread_in_decades": 0.9}, {"celsius": 500, "log10_per_second": {"r²SCAN+rVV10": 8.2, "HSE06-D3(BJ)": 7.9, "rev-vdW-DF2": 7.4, "RPBE": null}, "spread_in_decades": 0.8}]}, {"of": "Backwards from the path's end over the saddle.", "rates": [{"celsius": 300, "log10_per_second": {"r²SCAN+rVV10": -1.1, "HSE06-D3(BJ)": -2.2, "rev-vdW-DF2": 0.4, "RPBE": -0.9}, "spread_in_decades": 2.6}, {"celsius": 400, "log10_per_second": {"r²SCAN+rVV10": 0.8, "HSE06-D3(BJ)": 0.0, "rev-vdW-DF2": 2.2, "RPBE": 1.1}, "spread_in_decades": 2.2}, {"celsius": 500, "log10_per_second": {"r²SCAN+rVV10": 2.3, "HSE06-D3(BJ)": 1.6, "rev-vdW-DF2": 3.5, "RPBE": 2.5}, "spread_in_decades": 1.9}]}]}, "states": {"about": "All of these are r²SCAN+rVV10's, unless a key names another method. An atom's number is its place in the cell, and a bonded neighbour is any atom within about 1.3 times the sum of the covalent radii, which at a saddle can be a mere contact. Energies count from the surface before the step, with any arriving gas far away. An imaginary wavenumber is from DFT's curvature along a direction that the optimiser's model gave, so its size is a lower limit. Stiff vibrations are the harmonic ones above 1300 cm⁻¹, of the atoms around the reacting bonds alone. Bader's charges are left out where their basins were doubtful, and on a slab with covalent bonds between like atoms, where their signs can mislead. Löwdin's are on another scale, and are too positive by the electrons that their orbitals miss, as their mean shows. A slab's gap and edges are those of the whole thin slab at its k-points, surface states and underside included, so they aren't the material's own. Those points omit Γ, so they can overstate even the slab's gap, and serve only to compare states. Where a molecule has no bound empty level, its LUMO is a state of its box. The dipole is the whole cell's, and is positive where its positive end is on top.", "in_order": [{"state": "the surface before the step", "is": "a minimum", "bonded_neighbours_Å": {"Ge3": "Ge14 2.48, Ge17 2.48, Ge15 2.48", "Ge110": "Ge16 2.59, Ge2 2.62, Ge4 2.63, Ge6 2.63"}, "loewdin_charges_e": {"Ge3": -0.09, "Ge110": 0.11, "mean of all atoms": 0.03}, "gap_eV": {"r²SCAN+rVV10": 0.6, "HSE06-D3(BJ)": 0.87}, "band_edges_from_the_vacuum_eV": {"r²SCAN+rVV10": {"highest_filled": -4.81, "lowest_empty": -4.21}, "HSE06-D3(BJ)": {"highest_filled": -4.88, "lowest_empty": -4.0}}, "dipole_e_Å": -0.27}, {"state": "the arriving gas", "is": "a molecule of Si₅H₁₂", "lengths_Å": {"Si112–Si113": 2.34}, "stiff_vibrations_per_cm": [2206, 2215, 2215], "bonded_neighbours_Å": {"Si112": "Si121 2.34, Si125 2.34, Si117 2.34, Si113 2.34", "Si113": "H115 1.49, H116 1.49, H114 1.49, Si112 2.34"}, "loewdin_charges_e": {"Si112": -0.07, "Si113": 0.41, "mean of all atoms": 0.05}, "homo_lumo_gap_eV": {"r²SCAN+rVV10": 6.25, "HSE06-D3(BJ)": 6.84}}, {"state": "the adsorbed complex", "is": "a minimum off the path, the lowest that was found with the gas whole, which may lie at another site", "energy_eV": -0.57, "lengths_Å": {"Si112–Si113": 2.34, "H126–Ge20": 2.96, "H114–Ge17": 2.96}, "stiff_vibrations_per_cm": [2196, 2207, 2210], "bonded_neighbours_Å": {"Ge17": "Ge3 2.49, Ge7 2.50, Ge29 2.50, Ge6 2.51", "Ge20": "Ge8 2.49, Ge9 2.50, Ge32 2.50, Ge6 2.50", "Si112": "Si121 2.33, Si125 2.34, Si113 2.34, Si117 2.34", "Si113": "H116 1.49, H115 1.49, H114 1.49, Si112 2.34", "H114": "Si113 1.49", "H126": "Si125 1.49"}, "loewdin_charges_e": {"Ge17": 0.04, "Ge20": 0.04, "Si112": -0.07, "Si113": 0.4, "H114": -0.09, "H126": -0.09, "mean of all atoms": 0.03}, "gap_eV": {"r²SCAN+rVV10": 0.59, "HSE06-D3(BJ)": 0.86}, "dipole_e_Å": -0.21}, {"state": "the path's start", "is": "a minimum", "energy_eV": -0.43, "lengths_Å": {"Si112–Ge110": 3.29, "Si113–Ge3": 4.08, "Si112–Si113": 2.35}}, {"state": "the saddle", "is": "a saddle", "energy_eV": -0.06, "lengths_Å": {"Si112–Ge110": 2.73, "Si113–Ge3": 2.74, "Si112–Si113": 2.57}, "angles_deg": {"Si113–Si112–Ge110": 77, "Si112–Si113–Ge3": 153}, "imaginary_wavenumber_per_cm": 127, "stiff_vibrations_per_cm": [2105, 2176, 2231], "bonded_neighbours_Å": {"Ge3": "Ge14 2.46, Ge17 2.46, Ge15 2.46, Si113 2.74", "Ge110": "Ge2 2.61, Ge6 2.61, Ge4 2.66, Ge16 2.72, Si112 2.73", "Si112": "Si117 2.35, Si125 2.35, Si121 2.36, Si113 2.57, Ge110 2.73", "Si113": "H115 1.48, H116 1.49, H114 1.49, Si112 2.57, Ge3 2.74"}, "loewdin_charges_e": {"Ge3": -0.07, "Ge110": 0.08, "Si112": -0.13, "Si113": 0.42, "mean of all atoms": 0.03}, "gap_eV": {"r²SCAN+rVV10": 0.56, "HSE06-D3(BJ)": 0.83}, "dipole_e_Å": -0.22}, {"state": "the path's end", "is": "a minimum", "energy_eV": -1.6, "lengths_Å": {"Si112–Ge110": 2.4, "Si113–Ge3": 2.38, "Si112–Si113": 5.26}, "stiff_vibrations_per_cm": [2193, 2204, 2208], "bonded_neighbours_Å": {"Ge3": "Si113 2.38, Ge15 2.43, Ge14 2.43, Ge17 2.43", "Ge110": "Si112 2.40, Ge4 2.60, Ge6 2.61, Ge2 2.61, Ge16 2.91", "Si112": "Si121 2.34, Si125 2.34, Si117 2.34, Ge110 2.40", "Si113": "H114 1.49, H115 1.49, H116 1.49, Ge3 2.38"}, "loewdin_charges_e": {"Ge3": -0.03, "Ge110": 0.04, "Si112": -0.02, "Si113": 0.43, "mean of all atoms": 0.03}, "gap_eV": {"r²SCAN+rVV10": 0.52, "HSE06-D3(BJ)": 0.79}, "dipole_e_Å": -0.14}]}, "structures": {"about": "Positions in Å of the reacting groups and the atoms that hold them, with the vacuum along +z. The slab is periodic in its plane, so two bonded atoms may be printed a cell apart. The minima and saddles are r²SCAN+rVV10's.", "the path's start": "Ge2 9.29 0.11 18.02; Ge3 5.75 2.01 18.76; Ge4 12.58 2.01 18.02; Ge6 9.29 3.91 18.03; Ge14 6.84 0.16 17.51; Ge15 3.62 2.01 17.50; Ge16 10.38 2.02 16.84; Ge17 6.84 3.86 17.51; Ge110 10.39 2.01 19.44; Si112 10.37 1.99 22.73; Si113 8.10 1.99 22.09; H114 7.78 0.78 21.30; H115 7.24 1.99 23.31; H116 7.79 3.21 21.29; Si117 11.51 3.95 22.14; H118 11.94 4.67 23.37; H119 12.72 3.63 21.33; H120 10.63 4.86 21.36; Si121 10.33 1.98 25.08; H122 11.71 1.97 25.61; H123 9.63 3.19 25.58; H124 9.62 0.77 25.57; Si125 11.51 0.02 22.13; H126 12.72 0.34 21.33; H127 11.93 -0.70 23.36; H128 10.62 -0.88 21.34", "the saddle": "Ge2 9.31 0.13 18.03; Ge3 5.79 2.00 18.53; Ge4 12.53 2.00 18.10; Ge6 9.31 3.89 18.03; Ge14 6.89 0.09 17.43; Ge15 3.55 2.01 17.52; Ge16 10.41 2.01 16.84; Ge17 6.88 3.91 17.44; Ge110 10.30 2.00 19.55; Si112 9.47 1.97 22.15; Si113 7.25 1.99 20.84; H114 7.59 0.65 20.31; H115 6.20 2.00 21.88; H116 7.61 3.33 20.30; Si117 10.72 3.94 22.41; H118 10.85 4.33 23.84; H119 12.09 3.77 21.84; H120 10.04 5.03 21.68; Si121 8.20 1.92 24.14; H122 9.10 1.88 25.32; H123 7.34 3.12 24.23; H124 7.33 0.71 24.15; Si125 10.73 0.01 22.34; H126 12.09 0.20 21.78; H127 10.85 -0.45 23.75; H128 10.04 -1.06 21.56", "the path's end": "Ge2 9.39 0.20 18.12; Ge3 5.77 2.00 18.23; Ge4 12.47 2.00 18.12; Ge6 9.39 3.82 18.11; Ge14 6.97 0.02 17.47; Ge15 3.47 2.01 17.45; Ge16 10.40 2.01 16.79; Ge17 6.96 3.98 17.47; Ge110 10.40 2.01 19.70; Si112 10.87 2.01 22.05; Si113 5.81 2.01 20.60; H114 5.88 0.62 21.12; H115 4.60 2.67 21.15; H116 7.02 2.76 21.06; Si117 12.24 3.88 22.36; H118 12.73 3.93 23.77; H119 13.42 3.78 21.45; H120 11.50 5.13 22.07; Si121 9.04 2.06 23.51; H122 9.53 1.89 24.90; H123 8.32 3.35 23.41; H124 8.10 0.96 23.20; Si125 12.16 0.09 22.38; H126 13.36 0.15 21.50; H127 12.61 0.01 23.79; H128 11.37 -1.13 22.05"}, "run_times": ["relaxations with the learned potential PET-MAD and D3(BJ) (111 atoms): 57 s on 8 vCPUs (AMD EPYC).", "search for the step's paths with the learned potential PET-MAD and D3(BJ) (128 atoms): 2,381 s on 16 vCPUs (AMD EPYC).", "r²SCAN+rVV10 relaxation in our DFT code, with the learned potential PET-MAD choosing the steps, 7 runs (111 to 128 atoms): 125 to 1,508 s each on 16 vCPUs (AMD EPYC, Intel Xeon).", "r²SCAN+rVV10 single point in our DFT code, with a search for lower electronic states, 10 runs (111 to 128 atoms): 532 to 2,208 s each on 16 vCPUs (AMD EPYC, AMD EPYC 9755, Intel Xeon).", "r²SCAN+rVV10 relaxation of a molecule in our DFT code, with the learned potential PET-MAD choosing the steps (17 atoms): 81 s on 8 vCPUs (Intel Xeon).", "r²SCAN+rVV10 single point of a molecule in our DFT code, with a search for lower electronic states (17 atoms): 62 s on 8 vCPUs (Intel Xeon).", "r²SCAN+rVV10 search for saddles and their ends in our DFT code, with the learned potential PET-MAD choosing the steps (128 atoms): 3,919 s on 16 vCPUs (AMD EPYC).", "search for the lowest product with the learned potential PET-MAD and D3(BJ) (128 atoms): 412 s on 16 vCPUs (AMD EPYC).", "rev-vdW-DF2 single point in our DFT code, with a search for lower electronic states, 2 runs (111 to 128 atoms): 666 to 736 s each on 16 vCPUs (AMD EPYC 9755, Intel Xeon).", "RPBE single point in our DFT code, with a search for lower electronic states, 2 runs (111 to 128 atoms): 728 to 1,176 s each on 16 vCPUs (AMD EPYC 9755, Intel Xeon).", "HSE06-D3(BJ) single point in our DFT code, with a search for lower electronic states (128 atoms): 42 s on one H100.", "rev-vdW-DF2 single point of a molecule in our DFT code, with a search for lower electronic states (17 atoms): 40 s on 8 vCPUs (Intel Xeon).", "RPBE single point of a molecule in our DFT code, with a search for lower electronic states (17 atoms): 18 s on 8 vCPUs (Intel Xeon).", "HSE06-D3(BJ) single point of a molecule in our DFT code, with a search for lower electronic states (17 atoms): 49 s on 8 vCPUs (Intel Xeon).", "HSE06-D3(BJ) single point in our DFT code, with a search for lower electronic states (111 atoms): 895 s on 32 vCPUs (Intel Xeon).", "rev-vdW-DF2 single points on 3 structures in our DFT code, with a search for lower electronic states (128 atoms): 2,460 s on 16 vCPUs (Intel Xeon).", "RPBE single points on 3 structures in our DFT code, with a search for lower electronic states (128 atoms): 1,164 s on 16 vCPUs (AMD EPYC).", "HSE06-D3(BJ) single points on 3 structures in our DFT code, with a search for lower electronic states (128 atoms): 121 s on one H100.", "r²SCAN+rVV10 force constants by finite differences in our DFT code, 4 runs (111 to 128 atoms): 3,185 to 3,495 s each on 16 vCPUs (AMD EPYC, AMD EPYC 9755).", "r²SCAN+rVV10 force constants by finite differences in our DFT code (17 atoms): 520 s on 8 vCPUs (Intel Xeon)."]}